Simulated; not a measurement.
{"step": "CH3N* → CH2N* + H*", "face": "Ru(10-11)", "about": "Part of a network of reactions for the thermal atomic layer deposition of Ru on itself. The slab was cut from the crystal at rev-vdW-DF2's lattice (a = 2.711, c = 4.276 Å), and is 6.5 Å thick, with its lowest 50% of atoms held. In rev-vdW-DF2 its surface energy is 10% above that of the lowest face that was tried, (0001). In rev-vdW-DF2's tests of this slab with Cl, CO and an adatom, a finer k-mesh than the energies' moved an energy of adsorption by up to 0.02 eV (1.0%), a wider cell (where the site was the same) by 0.008 eV (0.4%), and more held layers by 0.09 eV (4.8%), where the percentages are of those energies' mean size.", "method": "Plane-wave PAW DFT in our DFT code. rev-vdW-DF2 made the structures and vibrations, from starts that learned potentials proposed, and r²SCAN+rVV10, optB88-vdW and RPBE are single points on those structures. optB88-vdW is close kin to rev-vdW-DF2, so their agreement shows little, and RPBE has no dispersion, so it binds large fragments too weakly. A star marks what is adsorbed. Each fragment is alone in its cell on a clean face, where a film that grows is crowded and rough. Energies are electronic, with no zero-point energy unless they say so. The slab is Ru56, with its lowest 28 atoms held, in a cell of 0.93 nm² by 22.5 Å, with a dipole correction. Its k-mesh is 2×2 shifted for structures and 3×3 for energies, which are extrapolated from a Gaussian smearing of 0.2 eV. Each energy had a search for lower electronic states. rev-vdW-DF2's also tested for a magnet, and the other methods have spin only where it found one. Wavenumbers are with the slab held still, so by the reduced mass the stretch of a bond to one of its atoms is too low, by up to about half where that atom is much the lighter. Reactants and products are each at their lowest found, and apart, from runs that aren't among those timed here. Atoms count as bonded within 1.22 times the sum of their covalent radii plus 0.1 Å, and hollows of different stacking aren't told apart.", "search": "The learned potential PET-MAD began 18 scans and 40 guesses with the bonds half made, and refined the lowest, which it also tried at 24 other places. Another learned potential climbed from 32 copies of the lowest tops. DFT tried 3 of the lowest paths, and a lower one may exist. Moves between sites and conformers are taken to be faster than the step. One calculator jumped between all these structures, which is the likely cause of any warning on its trajectory's energy.", "known_errors": ["Against 15 barriers of small molecules on Ru, Rh, Ir and NiAl, derived from measurements (three are those of functionals that match molecular beams, one of them RPBE), the mean absolute error was 0.41 eV (46% of the mean size) in rev-vdW-DF2, 0.50 (55%) in r²SCAN+rVV10, 0.35 (39%) in optB88-vdW and 0.16 (18%) in RPBE. On average rev-vdW-DF2 put the 7 from the gas 0.56 eV (77%) too low, the 5 splittings on the surface 0.29 eV (31%) too low and the 3 recombinations 0.28 eV (22%) too high. In rev-vdW-DF2, 29 differences between them of over 0.2 eV (0.87 on average) were 58% off, and 86% had the right sign. So rev-vdW-DF2 missed our pass mark (0.2 eV and 25%, with differences under 50% off and 85% right in sign). RPBE met it. Trends between faces are barely tested. No measured case had a halogen, a precursor or a large ligand, or was on Mo or a silicide.", "A random 162 steps were searched again on PET-MAD alone, about three times as hard and from another seed. In rev-vdW-DF2 its top was over 0.1 eV lower (about 14% of a typical barrier) in 24, and that much higher in 11. Only 10 of the lower ones were converged saddles that lead to the products, and those were at most 0.5 eV lower.", "As a test of the program alone, VASP made r²SCAN+rVV10 single points on the same structures for 1099 steps of smaller fragments without spin. Its barriers differed from our DFT code's by a mean 0.004 eV (0.6% of their mean size), and by at most 0.03."], "outcome": "The top is a saddle that was converged on DFT's forces, with a negative curvature along its mode. DFT relaxations from its two sides gave the structures before and after it. Those could stop at 0.05 eV/Å, so either may be a shelf and no true minimum.", "top_above_the_reactants_eV": {"rev-vdW-DF2": 0.72, "r²SCAN+rVV10": 0.67, "optB88-vdW": 0.79, "RPBE": 0.85, "range": "0.18 eV, 24% of their mean size (0.12 eV without RPBE)"}, "reaction_energy_eV": {"rev-vdW-DF2": 0.01, "r²SCAN+rVV10": -0.1, "optB88-vdW": 0.09, "RPBE": 0.2, "range": "0.30 eV, of values near zero (0.19 eV without RPBE)", "signs": "differ"}, "rates": {"about": "By transition-state theory, at kT/h over the highest in free energy of the top and the two sides, with no tunnelling, diffusion or count of equivalent paths. Where two fragments meet, a constant is per site, and is to be multiplied by both coverages. The adsorbate's atoms vibrate harmonically on a rigid slab, with imaginary modes and those under 50 cm⁻¹ raised to that, which understates the entropy of what is loosely bound.", "°C": [200, 300, 400], "forward": {"rev-vdW-DF2_zero_point_change_to_the_top_eV": -0.15, "rev-vdW-DF2_prefactor_over_the_top_at_300_°C_per_s": "3.3e+12", "log10_rate_constant_per_s": {"rev-vdW-DF2": [6.3, 7.4, 8.2], "r²SCAN+rVV10": [6.9, 7.9, 8.7], "optB88-vdW": [5.6, 6.8, 7.7], "RPBE": [5.0, 6.3, 7.3], "range": [1.9, 1.6, 1.4], "range_without_RPBE": [1.3, 1.1, 1.0]}}, "backward": {"rev-vdW-DF2_zero_point_change_to_the_top_eV": 0.0, "rev-vdW-DF2_prefactor_over_the_top_at_300_°C_per_s": "1.1e+13", "log10_rate_constant_per_s": {"rev-vdW-DF2": [5.4, 6.8, 7.8], "r²SCAN+rVV10": [4.8, 6.3, 7.4], "optB88-vdW": [5.5, 6.9, 7.8], "RPBE": [6.1, 7.3, 8.2], "range": [1.3, 1.0, 0.8], "range_without_RPBE": [0.7, 0.6, 0.4]}}}, "in_rev-vdW-DF2": {"apart": {"CH3N*": "N to 3 Ru", "CH2N*": "C to 1 Ru; N to 3 Ru", "H*": "H to 3 Ru"}, "along_the_path": {"before": {"eV_against_the_top_on_the_structures_mesh": -0.73, "parting_C1–H3_Å": 1.1, "bonded": "N to 3 Ru"}, "top": {"eV_against_the_top_on_the_structures_mesh": 0.0, "parting_C1–H3_Å": 1.53, "bonded": "C to 1 Ru; H to 1 Ru; N to 3 Ru"}, "after": {"eV_against_the_top_on_the_structures_mesh": -0.65, "parting_C1–H3_Å": 3.06, "bonded": "C to 1 Ru; H to 2 Ru; N to 3 Ru"}}, "at_the_top": {"bonds_to_the_slab_Å": {"C1–Ru(s)": [2.24], "H3–Ru(s)": [1.7], "N5–Ru(s)": [2.01, 2.02, 2.08]}, "own_bonds_Å": {"C1–H2": 1.1, "C1–H4": 1.1, "C1–N5": 1.39}, "bader_charge_e": -0.59, "bader_charges_e": {"C1": 0.35, "H2": 0.07, "H3": -0.05, "H4": 0.07, "N5": -1.02}, "work_function_eV": {"clean": 5.2, "with_it": 4.59}, "d_band_centre_of_the_bonded_atoms_when_clean_eV": -1.38, "largest_move_of_a_slab_atom_Å": 0.16, "wavenumbers_cm-1": "814i 157 255 293 426 453 478 900 1106 1118 1180 1422 1781 2968 3050", "structure_Å": "C1 0.00 0.00 2.25; H2 -0.78 -0.58 2.75; H3 0.76 -1.21 1.70; H4 0.81 0.36 2.90; N5 -0.43 0.89 1.28; Ru(s) 0.49 -0.59 0.14; Ru(s) -1.77 0.80 -0.24; Ru(s) 0.45 2.22 0.06"}}, "run_times": ["a search for a fragment's poses with the learned potential PET-MAD (61 atoms): 90 s on 16 vCPUs (Intel Xeon).", "a search for a step's saddles with the learned potential PET-MAD (61 atoms): 379 s on 16 vCPUs (Intel Xeon).", "rev-vdW-DF2 search for a saddle and its ends in our DFT code, with the learned potential PET-MAD choosing the steps (61 atoms): 533 s on 16 vCPUs (AMD EPYC).", "rev-vdW-DF2 relaxation of a slab in our DFT code (56 atoms): 27 s on 16 vCPUs (AMD EPYC).", "rev-vdW-DF2 single point on a slab in our DFT code, with a search for lower electronic states, 3 runs (56 to 61 atoms): 19 to 218 s each on 16 vCPUs (AMD EPYC).", "r²SCAN+rVV10 single point on a slab in our DFT code, with a search for lower electronic states, 2 runs (56 to 61 atoms): 134 to 164 s each on 16 vCPUs (AMD EPYC, Intel Xeon).", "optB88-vdW single point on a slab in our DFT code, with a search for lower electronic states, 2 runs (56 to 61 atoms): 37 to 45 s each on 16 vCPUs (AMD EPYC).", "RPBE single point on a slab in our DFT code, with a search for lower electronic states, 2 runs (56 to 61 atoms): 47 to 65 s each on 16 vCPUs (AMD EPYC, Intel Xeon).", "searches for saddles and their ends with a learned potential, and not DFT (61 atoms): 19 s on one shared H100.", "rev-vdW-DF2 force constants of an adsorbate by finite differences in our DFT code (61 atoms): 533 s on 16 vCPUs (Intel Xeon)."]}